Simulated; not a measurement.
{"formula": "Zr6MoTe2", "space_group": "P-62m", "property": "magnetic moments under pressure", "method": {"name": "r²SCAN, from cells of slightly less and more volume with the shape and atoms relaxed, at 0 K", "program": "dft", "known_error": "In our tests of r²SCAN on three strongly magnetic metals, the net moment's fall with pressure was within 12% of the measured one in two of them, but three times too small in YFe₂, and in 29 crystals whose d ln m/d ln V was 1 or more, another meta-GGA found no magnetic order in half, and typically differed by a factor of two in the rest."}, "notes": ["The values leave out spin–orbit coupling."], "caution": "Some of these results are doubtful; see the notes after them.", "structure": {"cell": {"a": 7.899, "c": 3.664}, "sites": [["Zr", "3f", 0.4052, 0, 0], ["Zr", "3g", 0.7496, 0, 0.5], ["Mo", "1a", 0, 0, 0], ["Te", "2d", "1/3", "2/3", 0.5]], "relaxed_in": "r²SCAN", "starting_structure": "a calculated one from the Open Quantum Materials Database"}, "values": {"log_moment_slope_with_log_volume": null, "hydrostatic_bulk_modulus_GPa": 114}, "ground_state": {"method": "r²SCAN", "program": "dft", "energy_above_hull_meV_per_atom": 41, "magnetic_order": "ferromagnetic", "kind_of_order_is_decided_in_this_method": false}, "notes_on_the_results": {"notes": ["With 2% less and more volume (steps of 0.02 in ln V), and the shape and atoms relaxed, in the same magnetic order, the pressure changes by +2.38 and −2.19 GPa, which is a bulk modulus of 114 GPa. Each 1% of volume changes a by 0.32% and c by 0.36%.", "The integral of the spin density's size, which is 0.13 μB per atom, changes by −2.12% when squeezed and by +0.98% when stretched. Those make no single slope, as where the spin state changes. The squeezed side alone gives a d ln m/d ln V of 1.06 and the stretched side 0.49, and neither counts as a result.", "The remaining notes are on the crystal's structure and ground state.", "The magnetic order is undecided, since the lowest states are too close to rank with confidence. DFT often gives a metal weak moments that the real one lacks, so this one's may not be real."]}, "run_times": {"this_property": ["r²SCAN relaxation in a fixed cell, 7 runs (9 atoms, 686 k-points, spin-polarised): from 28 s (3 steps) to 93 s (4 steps) on 16 vCPUs, summing to 6.1 min."]}}